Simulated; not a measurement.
{"formula": "Na4Cr3VSe8", "space_group": "R-3m", "property": "Bader charges", "method": {"name": "r²SCAN, with Bader's analysis of the density", "program": "our DFT code", "known_error": "In our tests on over 100 crystals, our DFT code's and VASP's mean charges of an element differed by 0.01 e in the median, and by about 0.3 e at most, in perchlorates, where our DFT code's match a calculation with all the electrons."}, "notes": ["A Bader charge is not an oxidation state: in a salt it's usually smaller, and in an alloy it also counts how the atoms share the space.", "Our own script averages the atoms' charges, and gives any maximum of the density on a bond between two like atoms of a non-metal or metalloid to those atoms.", "The remaining notes are on the crystal's structure and ground state.", "r²SCAN can choose the wrong magnetic order, or give one to a crystal that really has none."], "caution": "The crystal's structure or ground state is in some doubt; see the notes after the results.", "structure": {"cell": {"a": 7.527, "c": 20.358}, "sites": [["Na", "3a", 0, 0, 0], ["Na", "9e", 0.5, 0, 0], ["Cr", "9d", 0.5, 0, 0.5], ["V", "3b", 0, 0, 0.5], ["Se", "6c", 0, 0, 0.234], ["Se", "18h", 0.1656, 0.8344, 0.0985]], "relaxed_in": "r²SCAN", "starting_structure": "a calculated one from the Alexandria database"}, "values": {"mean_charges_e": {"Na": 0.85, "Cr": 1.29, "V": 1.43, "Se": -1.09}, "mean_basin_volumes_Å3": {"Na": 9.4, "Cr": 10.9, "V": 10.9, "Se": 31.5}}, "ground_state": {"method": "r²SCAN", "program": "our DFT code", "energy_above_hull_meV_per_atom": 2, "magnetic_order": "ferromagnetic", "kind_of_order_is_decided_in_this_method": false}, "notes_on_the_results": {"notes": ["The remaining notes are on the crystal's structure and ground state.", "Without a U, the gap in r²SCAN of a compound with moments on an open d shell can be several times too narrow."]}, "run_times": {"this_property": ["Our DFT code, r²SCAN single point with Bader charges (32 atoms, 392 k-points, spin-polarised): 82 min on 16 vCPUs (Intel Xeon)."]}}